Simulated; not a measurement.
{"material": "Au(001) on SrO-ended SrTiO₃(001) (cubic perovskite structure)", "family": "metal films on oxides and halides", "design": {"metal": "Au(001)", "substrate": "SrTiO3(001):SrO"}, "interface": "Au(001) on SrO-ended SrTiO₃(001) (cubic perovskite structure)", "metal_structure": "fcc", "model": "A clean film on a clean face, at 0 K. It is strained to a common cell with at least six of its atoms to a layer, and never to a smaller one or a multiple of that, even where the two lattices match, so it usually meets the face at many different sites. The work of adhesion is the work to part them, or twice the metal's surface energy if that is less. The contact angle follows from it by the Young–Dupré equation.", "method": "r²SCAN+rVV10 with PAW at 450 eV, in the DFT code. The learned potential PET-MAD searched for the face's reconstruction and the film's placing, and DFT relaxed the lowest that it found, with the ceramic's lower half held and the film's outer layers rigid. There is no dipole correction. Each material's crystal and surface energy, and an insulator's band edges, were calculated once beforehand, and aren't among this design's timed runs.", "check_against_measurements": {"summary": "The work of adhesion was compared with published wetting, mostly read at second hand (Harding 1970, Ogino 1973, Li 1992, Gladkikh 2015, and others). Nearly all is of liquid drops, whose works were divided by 0.78, the median ratio of the liquids' measured tensions to the calculated surface energies. On 46 pairs, changes were 0.73 J/m² off, against 0.84 for predicting none, but changes of substrate alone were no better than predicting none, and Fe, Co and Ni on silica came out about 1 J/m² too low. So the least change is supported only for a change of metal. A single contact angle, fitted to all pairs, does better, at 0.60. Pairs that reacted in the laboratory were left out, though some are allowed here, such as Ti on MgO. The angle was not scored, and the height and the barrier are unchecked. Three pairs that were found later, on Y₂O₃ and BaTiO₃, were missed by 0.4 to 0.6 J/m², and leave those figures nearly as they are. Only 16 of the listed crystals were compared, so the rest are unchecked, as are films of Sb, Bi and compounds.", "properties": {"work of adhesion": {"bar": "missed, with an error in a change of 0.73 J/m² where at most 0.45 was allowed, and 73% of signs right where 80% were needed", "least_change_taken_as_resolved": "0.8 J/m²"}}, "failed": {"a work of adhesion's change between two substrates": "an error in a change of 0.68 J/m², against a bar of 0.45 and 0.60 for predicting no change"}}, "warnings": ["There is no Hubbard U, and no spin unless the metal is a magnet, so electrons that pass to the oxide's cations are poorly described."], "work_of_adhesion_J_per_m2": 0.81, "work_to_part_J_per_m2": 0.81, "work_to_part_before_sides_relax_J_per_m2": 0.89, "work_to_part_by_PET_MAD_J_per_m2": 0.51, "given_back_as_sides_relax_J_per_m2": {"film": 0.06, "ceramic": 0.02}, "contact_angle_degrees": 115, "metal_surface_energy_J_per_m2": 1.39, "ceramic_surface_energy_mean_of_both_faces_J_per_m2": 1.43, "first_layer_above_highest_ceramic_atom_angstrom": 2.61, "first_layer_to_nearest_ceramic_atom": {"Au–Sr": {"least_angstrom": 3.05, "mean_angstrom": 3.26, "film_atoms": 9, "film_atoms_near_the_least": 7, "near_means_within_angstrom": 0.35}, "Au–O": {"least_angstrom": 2.42, "mean_angstrom": 3.09, "film_atoms": 9, "film_atoms_near_the_least": 2, "near_means_within_angstrom": 0.35}, "Au–Ti": {"least_angstrom": 4.39, "mean_angstrom": 4.84, "film_atoms": 9, "film_atoms_near_the_least": 3, "near_means_within_angstrom": 0.35}}, "in_the_top_angstrom_of_a_cell_of_the_bare_face": "1 O and 1 Sr", "area_angstrom2": 75.9, "film_principal_strains": [0.0019, 0.0019], "angle_as_laid_between_film_shortest_in_plane_bond_and_face_shortest_repeat_degrees": 26.6, "k_mesh": [3, 3, 1], "electron_barrier_with_HSE06_edges_eV": 1.85, "ceramic_HSE06_gap_on_its_mesh_eV": 3.36, "barrier_range_over_the_middle_atoms_eV": 0.24, "barrier_definition": "The bulk's HSE06 conduction edge, lined up on the electrostatic potential at the slab's middle atoms, less the slab's r²SCAN+rVV10 Fermi level. The range is the span of those atoms' line-ups. That span is between single sites of a thin, relaxed slab, and isn't the mean's error. In 173 test designs the innermost atoms alone moved the mean by at most about 0.25 eV.", "bulk_HSE06_and_r2SCAN_edges_seconds_on_16_CPUs": 19, "structure_relaxed_by_PET_MAD": {"cell_angstrom": [[3.897, 7.794, 0.0], [-7.794, 3.897, 0.0], [0.0, 0.0, 29.922]], "elements": ["Sr", "Sr", "Sr", "Sr", "Sr", "O", "O", "O", "O", "O", "Ti", "Ti", "Ti", "Ti", "Ti", "O", "O", "O", "O", "O", "O", "O", "O", "O", "O", "Sr", "Sr", "Sr", "Sr", "Sr", "O", "O", "O", "O", "O", "Ti", "Ti", "Ti", "Ti", "Ti", "O", "O", "O", "O", "O", "O", "O", "O", "O", "O", "Sr", "Sr", "Sr", "Sr", "Sr", "O", "O", "O", "O", "O", "Ti", "Ti", "Ti", "Ti", "Ti", "O", "O", "O", "O", "O", "O", "O", "O", "O", "O", "Au", "Au", "Au", "Au", "Au", "Au", "Au", "Au", "Au", "Au", "Au", "Au", "Au", "Au", "Au", "Au", "Au", "Au", "Au", "Au", "Au", "Au", "Au", "Au", "Au", "Au", "Au", "Au", "Au", "Au", "Au", "Au", "Au", "Au", "Au", "Au"], "positions_angstrom": [[-3.92, 3.926, 15.135], [-3.884, 7.794, 15.15], [-3.928, 11.674, 15.151], [0.008, 3.885, 15.124], [-0.004, 7.802, 15.14], [-1.92, 1.927, 15.248], [-1.978, 5.854, 15.243], [-1.954, 9.729, 15.228], [-5.834, 5.858, 15.234], [1.955, 5.862, 15.232], [-1.956, 1.95, 13.38], [-1.955, 5.848, 13.377], [-1.957, 9.745, 13.378], [-5.854, 5.847, 13.373], [1.943, 5.846, 13.374], [0.005, 9.743, 13.31], [-3.898, 5.843, 13.281], [-3.897, 9.742, 13.286], [0.003, 1.95, 13.292], [-0.004, 5.844, 13.31], [-1.947, 3.895, 13.313], [-1.947, 7.792, 13.289], [-5.845, 3.897, 13.301], [-5.847, 7.797, 13.295], [1.947, 7.796, 13.286], [-3.899, 3.897, 11.323], [-3.898, 7.794, 11.326], [-0.002, 0.0, 11.325], [-0.002, 3.896, 11.322], [-0.002, 7.795, 11.323], [-1.95, 1.954, 11.314], [-1.944, 5.838, 11.312], [-1.942, 9.743, 11.307], [-5.847, 5.845, 11.309], [1.941, 5.845, 11.308], [-1.949, 1.949, 9.406], [-1.949, 5.846, 9.406], [-1.949, 9.743, 9.406], [-5.846, 5.846, 9.406], [1.948, 5.846, 9.406], [-3.897, 1.949, 9.406], [-3.897, 5.846, 9.406], [-3.897, 9.743, 9.406], [0.0, 1.949, 9.406], [0.0, 5.846, 9.406], [-1.949, 3.897, 9.406], [-1.949, 7.794, 9.406], [-5.846, 3.897, 9.406], [1.948, 3.897, 9.406], [1.948, 7.794, 9.406], [-3.884, 3.912, 7.338], [-3.884, 7.809, 7.338], [-7.781, 3.912, 7.338], [0.014, 3.912, 7.338], [0.014, 7.809, 7.338], [-1.96, 1.939, 7.431], [-1.96, 5.836, 7.431], [-1.96, 9.734, 7.431], [-5.857, 5.836, 7.431], [1.937, 5.836, 7.431], [-1.901, 1.997, 5.595], [-1.901, 5.894, 5.595], [-1.901, 9.791, 5.595], [-5.798, 5.894, 5.595], [1.996, 5.894, 5.595], [-0.046, 9.705, 5.501], [-3.943, 5.808, 5.501], [-3.943, 9.705, 5.501], [-0.046, 1.911, 5.501], [-0.046, 5.808, 5.501], [-1.991, 3.857, 5.5], [-1.991, 7.754, 5.5], [-5.888, 3.857, 5.5], [1.906, 3.857, 5.5], [1.906, 7.754, 5.5], [-5.244, 13.421, 18.115], [-2.626, 12.095, 18.221], [-7.853, 14.679, 18.262], [-6.539, 10.804, 18.178], [-3.948, 9.514, 18.213], [-9.16, 12.105, 18.22], [-3.952, 16.031, 18.287], [-1.381, 14.713, 18.173], [-6.553, 17.294, 18.128], [-5.908, 15.353, 20.278], [-3.315, 14.043, 20.272], [-0.693, 12.775, 20.268], [-7.181, 12.742, 20.267], [-4.61, 11.476, 20.254], [-2.014, 10.153, 20.306], [-8.512, 10.176, 20.284], [-5.887, 8.863, 20.293], [-3.314, 7.543, 20.254], [-5.252, 13.409, 22.371], [-2.654, 12.11, 22.371], [-7.85, 14.708, 22.371], [-6.551, 10.811, 22.371], [-3.953, 9.512, 22.371], [-9.149, 12.11, 22.371], [-3.953, 16.007, 22.371], [-1.355, 14.708, 22.371], [-6.551, 17.306, 22.371], [-5.901, 15.358, 24.422], [-3.303, 14.058, 24.422], [-0.705, 12.76, 24.422], [-7.2, 12.76, 24.422], [-4.602, 11.46, 24.422], [-2.004, 10.162, 24.422], [-8.499, 10.162, 24.422], [-5.901, 8.862, 24.422], [-3.303, 7.563, 24.422]]}, "structure_relaxed_by_DFT": {"cell_angstrom": [[3.897, 7.794, 0.0], [-7.794, 3.897, 0.0], [0.0, 0.0, 29.922]], "elements": ["Sr", "Sr", "Sr", "Sr", "Sr", "O", "O", "O", "O", "O", "Ti", "Ti", "Ti", "Ti", "Ti", "O", "O", "O", "O", "O", "O", "O", "O", "O", "O", "Sr", "Sr", "Sr", "Sr", "Sr", "O", "O", "O", "O", "O", "Ti", "Ti", "Ti", "Ti", "Ti", "O", "O", "O", "O", "O", "O", "O", "O", "O", "O", "Sr", "Sr", "Sr", "Sr", "Sr", "O", "O", "O", "O", "O", "Ti", "Ti", "Ti", "Ti", "Ti", "O", "O", "O", "O", "O", "O", "O", "O", "O", "O", "Au", "Au", "Au", "Au", "Au", "Au", "Au", "Au", "Au", "Au", "Au", "Au", "Au", "Au", "Au", "Au", "Au", "Au", "Au", "Au", "Au", "Au", "Au", "Au", "Au", "Au", "Au", "Au", "Au", "Au", "Au", "Au", "Au", "Au", "Au", "Au"], "positions_angstrom": [[-3.919, 3.919, 15.053], [-3.871, 7.795, 15.07], [-3.919, 11.659, 15.065], [0.014, 3.871, 15.052], [0.005, 7.805, 15.056], [-1.886, 1.906, 15.294], [-2.031, 5.841, 15.278], [-1.968, 9.713, 15.2], [-5.823, 5.867, 15.22], [1.964, 5.884, 15.215], [-1.942, 1.941, 13.312], [-1.954, 5.843, 13.323], [-1.952, 9.741, 13.337], [-5.844, 5.845, 13.331], [1.95, 5.84, 13.335], [0.015, 9.744, 13.31], [-3.898, 5.842, 13.252], [-3.899, 9.739, 13.248], [0.001, 1.945, 13.277], [-0.014, 5.84, 13.316], [-1.948, 3.888, 13.321], [-1.944, 7.779, 13.272], [-5.846, 3.896, 13.277], [-5.848, 7.798, 13.271], [1.944, 7.801, 13.264], [-3.906, 3.897, 11.29], [-3.901, 7.796, 11.292], [0.006, -0.007, 11.291], [0.009, 3.898, 11.288], [-0.002, 7.79, 11.291], [-1.949, 1.962, 11.344], [-1.941, 5.825, 11.339], [-1.93, 9.737, 11.316], [-5.851, 5.846, 11.317], [1.926, 5.85, 11.318], [-1.949, 1.949, 9.406], [-1.949, 5.846, 9.406], [-1.949, 9.743, 9.406], [-5.846, 5.846, 9.406], [1.948, 5.846, 9.406], [-3.897, 1.949, 9.406], [-3.897, 5.846, 9.406], [-3.897, 9.743, 9.406], [0.0, 1.949, 9.406], [0.0, 5.846, 9.406], [-1.949, 3.897, 9.406], [-1.949, 7.794, 9.406], [-5.846, 3.897, 9.406], [1.948, 3.897, 9.406], [1.948, 7.794, 9.406], [-3.884, 3.912, 7.338], [-3.884, 7.809, 7.338], [-7.781, 3.912, 7.338], [0.014, 3.912, 7.338], [0.014, 7.809, 7.338], [-1.96, 1.939, 7.431], [-1.96, 5.836, 7.431], [-1.96, 9.734, 7.431], [-5.857, 5.836, 7.431], [1.937, 5.836, 7.431], [-1.901, 1.997, 5.595], [-1.901, 5.894, 5.595], [-1.901, 9.791, 5.595], [-5.798, 5.894, 5.595], [1.996, 5.894, 5.595], [-0.046, 9.705, 5.501], [-3.943, 5.808, 5.501], [-3.943, 9.705, 5.501], [-0.046, 1.911, 5.501], [-0.046, 5.808, 5.501], [-1.991, 3.857, 5.5], [-1.991, 7.754, 5.5], [-5.888, 3.857, 5.5], [1.906, 3.857, 5.5], [1.906, 7.754, 5.5], [-5.333, 13.44, 17.664], [-2.663, 12.11, 17.97], [-7.891, 14.739, 18.026], [-6.552, 10.769, 17.909], [-3.95, 9.516, 17.947], [-9.142, 12.165, 17.955], [-3.937, 16.008, 18.065], [-1.379, 14.694, 17.888], [-6.479, 17.346, 17.706], [-5.917, 15.368, 19.926], [-3.347, 14.031, 19.94], [-0.674, 12.807, 19.929], [-7.163, 12.76, 19.922], [-4.637, 11.506, 19.895], [-2.031, 10.167, 20.001], [-8.522, 10.187, 19.95], [-5.873, 8.857, 19.98], [-3.304, 7.528, 19.891], [-5.257, 13.413, 21.976], [-2.659, 12.114, 21.976], [-7.855, 14.712, 21.976], [-6.556, 10.815, 21.976], [-3.958, 9.516, 21.976], [-9.154, 12.114, 21.976], [-3.958, 16.011, 21.976], [-1.36, 14.712, 21.976], [-6.556, 17.31, 21.976], [-5.906, 15.362, 24.026], [-3.308, 14.063, 24.026], [-0.71, 12.764, 24.026], [-7.205, 12.764, 24.026], [-4.607, 11.465, 24.026], [-2.009, 10.166, 24.026], [-8.504, 10.166, 24.026], [-5.906, 8.867, 24.026], [-3.308, 7.568, 24.026]]}, "run_times": ["search of a film's placings with PET-MAD (111 atoms): 101 s on 16 vCPUs (AMD EPYC).", "r²SCAN+rVV10 relaxation of a slab, 5 runs (36 to 111 atoms): 39 to 506 s each on 16 vCPUs (AMD EPYC).", "r²SCAN+rVV10 levels of a slab (111 atoms): 118 s on 16 vCPUs (AMD EPYC)."]}